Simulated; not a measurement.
{"formula": "C8H16Br4S2Te", "space_group": "P2_1/c", "property": "band gap", "method": {"name": "HSE06, without phonons or spin–orbit coupling, but for the values that name the coupling", "program": "dft", "known_error": ""}, "notes": ["HSE06's band edges were sought on its k-mesh, at points where the ground state's bands lie at or near their edges, and where its own levels pointed to a narrower gap. So a place that symmetry doesn't fix is usually taken from those bands, and is only rough.", "The change that spin–orbit coupling makes to the gap is from HSE06 made self-consistent with it.", "Coordinates of k are in the reciprocal axes of the conventional cell."], "structure": {"cell": {"a": 8.595, "b": 7.493, "c": 12.732, "beta": 109.99}, "sites": [["C", "4e", 0.2684, 0.1171, 0.5126], ["C", "4e", 0.2801, 0.1996, 0.7213], ["C", "4e", 0.4322, 0.0805, 0.6058], ["C", "4e", 0.4436, 0.2102, 0.7001], ["H", "4e", 0.2192, 0.0041, 0.4572], ["H", "4e", 0.2479, 0.181, 0.2584], ["H", "4e", 0.2721, 0.0835, 0.7712], ["H", "4e", 0.2754, 0.2342, 0.4634], ["H", "4e", 0.434, 0.5574, 0.134], ["H", "4e", 0.4627, 0.1546, 0.1744], ["H", "4e", 0.4535, 0.6776, 0.7239], ["H", "4e", 0.4648, 0.5994, 0.9247], ["Te", "2a", 0, 0, 0], ["S", "4e", 0.1207, 0.1642, 0.5843], ["Br", "4e", 0.0895, 0.66, 0.7019], ["Br", "4e", 0.2902, 0.6032, 0.4806]], "relaxed_in": "r²SCAN+rVV10", "starting_structure": "a measured one from the Crystallography Open Database"}, "values": {"band_gap_eV": 2.62, "gap_type": "indirect, but nearly direct", "valence_top_at": "near k = (0.5, 0.33, −0.04)", "conduction_bottom_at": "zone-boundary point k = (0.5, 0, 0)", "least_direct_gap_eV": 2.64, "least_direct_gap_at": "zone-boundary point k = (0.5, 0, 0)", "band_gap_with_spin_orbit_eV": 2.45, "least_direct_gap_with_spin_orbit_eV": 2.48}, "ground_state": {"method": "r²SCAN+rVV10", "program": "dft", "energy_above_hull_meV_per_atom": 21, "band_gap_eV": 2.16, "band_gap_with_spin_orbit_eV": 2.02, "magnetic_order": "none"}, "notes_on_the_results": {"notes": ["At their nearest, the two edges' k-points lie 0.28 Å⁻¹ apart."]}, "run_times": {"this_property": ["HSE06 single point with band energies (62 atoms, 12 k-points, bands at 7 k-points): 36 s on 32 vCPUs (Intel Xeon).", "HSE06 single point with band energies (62 atoms, 9 k-points, bands at 3 k-points): 39 s on 16 vCPUs (Intel Xeon).", "HSE06+SOC single point with band energies (62 atoms, 9 k-points, bands at 3 k-points): 3.9 min on 32 vCPUs (Intel Xeon).", "Together these used 2.6 vCPU-hours."]}}